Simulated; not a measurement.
{"formula": "BiPdCl6", "space_group": "C2/m", "property": "magnetic ground state among collinear orders", "method": {"name": "r²SCAN+rVV10", "program": "dft", "known_error": "On insulators without a U in our tests, it told rightly whether a magnet has a net moment or is an antiferromagnet in 124 of 135, missed measured ordered moments by 0.4 μB on average, and gave an order to 9 of 22 that really have none. Its competing phases and elements may have used any of our builds. Put on one zero, their energies agreed within 0.13 meV per atom in nine of ten, but about one magnetic run in fifty ended in another state."}, "notes": ["The moments are spins alone, and a site's is that within a sphere whose radius is about 0.4 of its atom's shortest bond.", "A label such as Cl2 counts that element's sites, in the structure's order.", "The values with spin–orbit coupling rest on a further run, with no atom moved and the spins started along c. All the others leave it out.", "Without a U, the gap in r²SCAN+rVV10 of a compound with moments on an open d shell can be several times too narrow."], "caution": "Some of these results are doubtful; see the notes after them.", "structure": {"cell": {"a": 7.526, "b": 9.896, "c": 6.736, "beta": 111.34}, "sites": [["Bi", "2a", 0, 0, 0], ["Pd", "2c", 0, 0, 0.5], ["Cl", "4i", 0.2688, 0, 0.4098], ["Cl", "8j", 0.1412, 0.1727, 0.7794]], "relaxed_in": "r²SCAN+rVV10", "starting_structure": "a calculated one from the Alexandria database"}, "values": {"magnetic_order": "antiferromagnetic", "kind_of_order_is_decided_in_this_method": false, "net_moment_μB_per_formula_unit": 0.0, "site_moments_μB": {"Pd": [0.45, -0.45], "Cl2": [0.09, -0.09]}, "with_spin_orbit": {"sizes_of_spin_moments_μB": {"Pd": 0.46}}, "without_it_on_the_same_k_points": {"sizes_of_spin_moments_μB": {"Pd": 0.46}}, "list_of_orders": [{"order": "parallel spins (0.6 μB on Pd)", "energy_meV_per_magnetic_atom": 0}, {"order": "spins opposed in all of the Pd–Pd pairs at 6.26 Å and all at 6.74 Å (0.6 μB on Pd)", "energy_meV_per_magnetic_atom": 0.3}, {"order": "spins opposed in 1/4 of the Pd–Pd pairs at 6.26 Å and all at 6.74 Å", "energy_meV_per_magnetic_atom": 22}, {"order": "spins opposed in half of the Pd–Pd pairs at 6.26 Å and all at 6.74 Å", "energy_meV_per_magnetic_atom": 27}, {"order": "the ground state's order (spins opposed in none of the Pd–Pd pairs at 6.26 Å and all at 6.74 Å)", "energy_meV_per_magnetic_atom": 32}]}, "ground_state": {"method": "r²SCAN+rVV10", "program": "dft", "energy_above_hull_meV_per_atom": 106}, "notes_on_the_results": {"notes": ["By their coarse meshes of k-points, the list's energies can be several meV off.", "The magnetic order is undecided, since the orders that were compared may have ended in different structures or states. The values are for the one that ends lowest. Spins are parallel out to 6.22 Å, and opposed in all of the Pd–Pd pairs at 6.74 Å and in none at 7.53 Å. The spins form alternating (001) layers, 6.3 Å apart.", "This is the lowest state found from 12 collinear starts. The list's distances and energies, per Pd, are from rougher runs with fewer k-points, on the structure relaxed from parallel spins. With the two compared states relaxed and with the full k-points, this state lies 16.5 meV per Pd below parallel spins. The list leaves out further states, from +27 up.", "This order ends lower than in the list, after a relaxation that strains the crystal by up to 3.5% and shifts atoms by up to 0.08 Å.", "The spins lie far apart for so large a coupling. So the final difference probably comes from a distortion or a state that only one of the orders reached."]}}